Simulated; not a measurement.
{"formula": "RhPt3Sb4", "space_group": "P2/m", "property": "relaxed structure and formation energy", "method": {"name": "r²SCAN", "program": "our DFT code", "known_error": "On compounds other than oxides and halides in our tests, it missed measured formation enthalpies by 0.06 eV per atom and volumes by 1.6% on average. Its competing phases and elements may have used one too. Put on one zero, their energies agreed within 0.13 meV per atom in nine of ten, but about one magnetic run in fifty ended in another state."}, "notes": ["A learned potential took the relaxation's first steps, and DFT finished it. No distortion of lower symmetry was looked for, except any that an order of spins or orbitals brings, so the crystal may be unstable against one.", "The values with spin–orbit coupling rest on a further run, with no atom moved. All the others leave it out. In our tests on six compounds, our DFT code and VASP differed by 0.01 eV per atom on average in the coupling's effect on the formation energy.", "The hull is built from a list of measured and predicted phases of these elements, in the same method. Most of those were relaxed by a learned potential and then loosely by DFT, which in a few left the potential's cell as it was.", "In our tests the cohesive energies of 22 transition metals missed by 0.4 eV per atom on average, and a compound carries its elements' errors in proportion.", "The states at the Fermi level are averaged over about 0.1 eV.", "A label such as Pt1 counts that element's sites, in the structure's order.", "The formation energy is relative to fcc Rh, fcc Pt and rhombohedral Sb.", "Our list of phases has no other structure of this formula, so none was compared."], "structure": {"cell": {"a": 5.532, "b": 4.125, "c": 7.151, "beta": 90.15}, "sites": [["Rh", "1a", 0, 0, 0], ["Pt", "1d", 0.5, 0, 0], ["Pt", "1f", 0, 0.5, 0.5], ["Pt", "1h", 0.5, 0.5, 0.5], ["Sb", "2m", 0.2472, 0, 0.3286], ["Sb", "2n", 0.243, 0.5, 0.838]], "relaxed_in": "r²SCAN", "before_relaxation": {"source": "a guess, made by putting other elements into another crystal's structure, and relaxing or resizing it with learned potentials", "space_group": "P2/m", "cell": {"a": 5.529, "b": 4.127, "c": 7.162, "beta": 90.16}, "sites": [["Rh", "1a", 0, 0, 0], ["Pt", "1d", 0.5, 0, 0], ["Pt", "1f", 0, 0.5, 0.5], ["Pt", "1h", 0.5, 0.5, 0.5], ["Sb", "2m", 0.2475, 0, 0.3291], ["Sb", "2n", 0.2432, 0.5, 0.8372]]}}, "values": {"formation_energy_eV_per_atom": -0.452, "energy_above_hull_meV_per_atom": 10, "cohesive_energy_eV_per_atom": 4.53, "band_gap_eV": 0.0, "states_at_fermi_level_per_eV_per_atom": 0.41, "unenhanced_sommerfeld_coefficient_mJ_per_K2_per_mol_of_atoms": 0.97, "density_g_per_cm3": 11.96, "volume_Å3_per_atom": 20.4, "magnetic_order": "none", "formation_energy_with_spin_orbit_eV_per_atom": -0.424, "band_gap_with_spin_orbit_eV": 0.0, "states_at_fermi_level_with_spin_orbit_per_eV_per_atom": 0.41, "dimensions_of_bonding": 3, "is_polar": false, "nearest_neighbours_Å": {"Rh–Sb": 2.72, "Pt–Sb": 2.74, "Pt–Pt": 2.77}, "neighbours": {"Rh": "6 Sb at 2.72 Å and 2 Pt at 2.77 Å", "Pt1": "6 Sb (2 at 2.74 and 4 at 2.76 Å) and 2 Rh at 2.77 Å", "Pt2": "6 Sb at 2.76 Å and 2 Pt at 2.77 Å", "Pt3": "2 Pt at 2.77 Å and 6 Sb (4 at 2.78 and 2 at 2.81 Å)", "Sb1": "1 Rh at 2.72 Å and 5 Pt (1 at 2.74, 2 at 2.76 and 2 at 2.78 Å)", "Sb2": "2 Rh at 2.72 Å and 4 Pt (3 at 2.76 and 1 at 2.81 Å)"}, "shortest_distances_of_other_pairs_Å": {"Sb–Sb": 3.55}, "lowest_mixture_of_other_formulas": [{"formula": "Pt3Sb2", "space_group": "R32", "share_of_atoms": 0.469, "formation_energy_eV_per_atom": -0.387, "structure_is_from": "our own calculations"}, {"formula": "PtSb2", "space_group": "Pa-3", "share_of_atoms": 0.281, "formation_energy_eV_per_atom": -0.53, "structure_is_from": "the Materials Project"}, {"formula": "RhSb", "space_group": "Pnma", "share_of_atoms": 0.25, "formation_energy_eV_per_atom": -0.524, "structure_is_from": "the Materials Project"}], "energy_above_that_mixture_meV_per_atom": 10}, "notes_on_the_results": {"notes": ["The relaxed crystal is itself among the listed phases, one built by analogy with a form of RhPt₃Ge₄.", "No lower state came from starting with parallel or opposed spins."]}, "run_times": {"relaxation_and_ground_state": ["The learned potential PET-MAD, first guess at the structure, which DFT may not use (8 atoms): 12 s on 4 vCPUs (AMD EPYC).", "Our DFT code, r²SCAN single point, 8 runs (8 atoms): from 7 s (200 k-points, light settings) to 20 s (200 k-points, spin-polarised, light settings) on 4 vCPUs (AMD EPYC), summing to 1.9 min.", "Our DFT code, r²SCAN single point, 6 runs: from 10 s (8 atoms, 540 k-points) to 19 s (16 atoms, 120 k-points, spin-polarised, light settings) on 16 vCPUs (AMD EPYC), summing to 92 s.", "Our DFT code, r²SCAN relaxation, 2 runs (8 atoms): 13 s (224 k-points, 5 steps) and 21 s (540 k-points, 4 steps) on 16 vCPUs (AMD EPYC).", "Our DFT code, r²SCAN single point with band energies (8 atoms, 280 k-points, bands at 388 k-points): 18 s on 16 vCPUs (AMD EPYC).", "Our DFT code, r²SCAN single point with density of states (8 atoms, 120 k-points, 960-point k-mesh for the density of states): 13 s on 16 vCPUs (AMD EPYC).", "Our DFT code, r²SCAN+SOC single point with density of states (8 atoms, 120 k-points, 960-point k-mesh for the density of states): 46 s on 16 vCPUs (AMD EPYC).", "Together these used 63 vCPU-minutes."]}}